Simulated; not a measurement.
{"formula": "BaSrAl4O8", "space_group": "Imm2", "property": "electric field gradients and quadrupole couplings", "method": {"name": "r²SCAN", "program": "dft", "known_error": "In our tests on 74 crystals, 83 quadrupole couplings of various elements lay typically 10% from the measured ones, and within 25% four times in five, though small ones can be far off."}, "notes": ["The gradients are for atoms at rest. Vzz is the tensor's principal value of largest size. A coupling is the size of eQVzz/h, for the isotope's tabulated quadrupole moment Q (Stone, IAEA, INDC(NDS)-0833, 2021). A site's number counts its element's sites in the structure's order.", "The remaining notes are on the crystal's structure and ground state.", "The gap in r²SCAN is typically 20 to 30% too narrow, by our tests."], "caution": "Some of these results are doubtful; see the notes after them.", "structure": {"cell": {"a": 8.35, "b": 9.113, "c": 5.086}, "sites": [["Ba", "2a", 0, 0, 0], ["Sr", "2b", 0, 0.5, 0.45], ["Al", "8e", 0.203, 0.3329, 0.9679], ["O", "4c", 0.2134, 0, 0.5761], ["O", "4d", 0, 0.3289, 0.052], ["O", "8e", 0.217, 0.3227, 0.623]], "relaxed_in": "r²SCAN", "starting_structure": "a calculated one, made by putting other elements into a structure from the Materials Project or the Crystallography Open Database and relaxing it with the learned potential PET-OMat"}, "values": {"sites": {"Ba": {"Vzz_1e21_V_per_m2": -11.1, "asymmetry": 0.36, "isotope": "137Ba", "quadrupole_coupling_size_MHz": 63.6, "highest_NQR_line_MHz": 32.5}, "Sr": {"Vzz_1e21_V_per_m2": 4.64, "asymmetry": 0.88, "isotope": "87Sr", "quadrupole_coupling_size_MHz": 34.2, "highest_NQR_line_MHz": 5.33}, "Al": {"Vzz_1e21_V_per_m2": -0.62, "asymmetry": 0.71, "Vzz_axis": "at 72° to its shortest bond (to O)", "isotope": "27Al", "quadrupole_coupling_size_MHz": 2.21, "highest_NQR_line_MHz": 0.613}, "O1": {"Vzz_1e21_V_per_m2": 2.51, "asymmetry": 0.38, "isotope": "17O", "quadrupole_coupling_size_MHz": 1.56, "highest_NQR_line_MHz": 0.454}, "O2": {"Vzz_1e21_V_per_m2": 2.98, "asymmetry": 0.07, "isotope": "17O", "quadrupole_coupling_size_MHz": 1.84, "highest_NQR_line_MHz": 0.552}, "O3": {"Vzz_1e21_V_per_m2": 2.63, "asymmetry": 0.74, "isotope": "17O", "quadrupole_coupling_size_MHz": 1.63, "highest_NQR_line_MHz": 0.449}}}, "ground_state": {"method": "r²SCAN", "program": "dft", "energy_above_hull_meV_per_atom": 0, "magnetic_order": "none"}, "notes_on_the_results": {"notes": ["By Löwdin's projections, Al's p orbital along the axis of Vzz holds 0.42 electrons, and the two across it 0.41 each on average. These counts move charge from anions to cations, so they compare only between sites with like neighbours, and to about 0.03 electron. In our tests an imbalance of under 0.2 electron followed the gradient poorly.", "Where the asymmetry is near 1, Vzz's sign and axis say little."]}, "run_times": {"this_property": ["r²SCAN single point with electric field gradients (14 atoms, 256 k-points): 16 s on 4 vCPUs (AMD EPYC).", "r²SCAN single point (14 atoms, 256 k-points): 25 s on 4 vCPUs (AMD EPYC).", "Together these used 2.7 vCPU-minutes."]}}